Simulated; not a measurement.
{"formula": "C7H7CaNO6", "space_group": "C2/c", "property": "spontaneous polarisation and its reversal", "method": {"name": "the symmetry of the structure as r²SCAN+rVV10 relaxed it, within 0.03 Å", "program": "dft", "known_error": "A shallow polar well can be lost in this method, as that of SbSI, a real ferroelectric, was in our tests."}, "notes": ["The remaining notes are on the crystal's structure and ground state.", "The gap in r²SCAN+rVV10 is typically 20 to 30% too narrow, by our tests."], "values": {"spontaneous_polarisation_μC_per_cm2": 0}, "structure": {"cell": {"a": 10.224, "b": 12.604, "c": 7.235, "beta": 107.01}, "sites": [["Ca", "4e", 0, 0.1556, 0.25], ["C", "4e", 0, 0.5749, 0.25], ["C", "8f", 0.1075, 0.4084, 0.2322], ["C", "8f", 0.1146, 0.4813, 0.7382], ["C", "8f", 0.2446, 0.4286, 0.7324], ["O", "8f", 0.0657, 0.1745, 0.5824], ["O", "8f", 0.1553, 0.0128, 0.2698], ["O", "8f", 0.248, 0.1713, 0.2683], ["N", "4e", 0, 0.3537, 0.25], ["H", "4e", 0, 0.661, 0.25], ["H", "8f", 0.0951, 0.1115, 0.6629], ["H", "8f", 0.1281, 0.2321, 0.6432], ["H", "8f", 0.1913, 0.3622, 0.2118]], "relaxed_in": "r²SCAN+rVV10", "starting_structure": "a measured one from the Crystallography Open Database"}, "ground_state": {"method": "r²SCAN+rVV10", "program": "dft", "energy_above_hull_meV_per_atom": 149, "magnetic_order": "none"}, "notes_on_the_results": {"notes": ["The polar starting structure relaxes into one that isn't polar, and so has nothing to reverse.", "The remaining notes are on the crystal's structure and ground state.", "Its volume ends 5% smaller than in the measured structure from which it began. The calculation leaves out thermal and zero-point expansion.", "The crystal's relaxation began in space group Cc with 44 atoms in the primitive cell, and ended within 0.03 Å of the higher symmetry of space group C2/c."]}}